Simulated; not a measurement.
{"step": "SiHCl* → SiH* + Cl*", "face": "Rh(100)", "about": "Part of a network of reactions for the thermal atomic layer deposition of Rh on itself. The slab was cut from the crystal at rev-vdW-DF2's lattice (a = 3.811 Å), and is 7.6 Å thick, with its lowest 60% of atoms held. In rev-vdW-DF2 its surface energy is 14% above that of the lowest face that was tried, (111). In rev-vdW-DF2's tests of this slab with Cl, CO and an adatom, a finer k-mesh than the energies' moved an energy of adsorption by up to 0.01 eV (0.6%), a wider cell (where the site was the same) by 0.007 eV (0.4%), and more held layers by 0.02 eV (1.1%), where the percentages are of those energies' mean size.", "method": "Plane-wave PAW DFT in our DFT code. rev-vdW-DF2 made the structures and vibrations, from starts that learned potentials proposed, and r²SCAN+rVV10, optB88-vdW and RPBE are single points on those structures. optB88-vdW is close kin to rev-vdW-DF2, so their agreement shows little, and RPBE has no dispersion, so it binds large fragments too weakly. A star marks what is adsorbed. Each fragment is alone in its cell on a clean face, where a film that grows is crowded and rough. Energies are electronic, with no zero-point energy unless they say so. The slab is Rh80, with its lowest 48 atoms held, in a cell of 1.16 nm² by 25 Å, with a dipole correction. Its k-mesh is 2×2 shifted for structures and 3×3 for energies, which are extrapolated from a Gaussian smearing of 0.2 eV. Each energy had a search for lower electronic states. rev-vdW-DF2's also tested for a magnet, and the other methods have spin only where it found one. Wavenumbers are with the slab held still, so by the reduced mass the stretch of a bond to one of its atoms is too low, by up to about half where that atom is much the lighter. Reactants and products are each at their lowest found, and apart, from runs that aren't among those timed here. Atoms count as bonded within 1.22 times the sum of their covalent radii plus 0.1 Å, and hollows of different stacking aren't told apart.", "search": "The learned potential PET-MAD began 36 scans and 80 guesses with the bonds half made, and refined the lowest. Another learned potential climbed from 32 copies of the lowest tops. DFT tried 2 of the lowest paths, and a lower one may exist. Moves between sites and conformers are taken to be faster than the step. One calculator jumped between all these structures, which is the likely cause of any warning on its trajectory's energy.", "known_errors": ["Against 15 barriers of small molecules on Ru, Rh, Ir and NiAl, derived from measurements (three are those of functionals that match molecular beams, one of them RPBE), the mean absolute error was 0.41 eV (46% of the mean size) in rev-vdW-DF2, 0.50 (55%) in r²SCAN+rVV10, 0.35 (39%) in optB88-vdW and 0.16 (18%) in RPBE. On average rev-vdW-DF2 put the 7 from the gas 0.56 eV (77%) too low, the 5 splittings on the surface 0.29 eV (31%) too low and the 3 recombinations 0.28 eV (22%) too high. In rev-vdW-DF2, 29 differences between them of over 0.2 eV (0.87 on average) were 58% off, and 86% had the right sign. So rev-vdW-DF2 missed our pass mark (0.2 eV and 25%, with differences under 50% off and 85% right in sign). RPBE met it. Trends between faces are barely tested. No measured case had a halogen, a precursor or a large ligand, or was on Mo or a silicide.", "A random 162 steps were searched again on PET-MAD alone, about three times as hard and from another seed. In rev-vdW-DF2 its top was over 0.1 eV lower (about 14% of a typical barrier) in 24, and that much higher in 11. Only 10 of the lower ones were converged saddles that lead to the products, and those were at most 0.5 eV lower.", "As a test of the program alone, VASP made r²SCAN+rVV10 single points on the same structures for 1099 steps of smaller fragments without spin. Its barriers differed from our DFT code's by a mean 0.004 eV (0.6% of their mean size), and by at most 0.03."], "outcome": "The top is a saddle that was converged on DFT's forces, with a negative curvature along its mode. DFT relaxations from its two sides gave the structures before and after it. Those could stop at 0.05 eV/Å, so either may be a shelf and no true minimum. The saddle's mode hardly changes the reacting Si–Cl distance, so it's mainly another motion, such as a turn, a slide or an approach to the slab.", "top_above_the_reactants_eV": {"rev-vdW-DF2": 0.01, "r²SCAN+rVV10": 0.0, "optB88-vdW": 0.03, "RPBE": 0.01, "range": "0.03 eV, of values near zero (0.03 eV without RPBE)"}, "reaction_energy_eV": {"rev-vdW-DF2": -1.25, "r²SCAN+rVV10": -1.45, "optB88-vdW": -1.17, "RPBE": -1.14, "range": "0.31 eV, 25% of their mean size (0.28 eV without RPBE)", "signs": "agree"}, "rates": {"about": "By transition-state theory, at kT/h over the highest in free energy of the top and the two sides, with no tunnelling, diffusion or count of equivalent paths. Where two fragments meet, a constant is per site, and is to be multiplied by both coverages. The adsorbate's atoms vibrate harmonically on a rigid slab, with imaginary modes and those under 50 cm⁻¹ raised to that, which understates the entropy of what is loosely bound.", "°C": [200, 300, 400], "forward": {"rev-vdW-DF2_zero_point_change_to_the_top_eV": 0.0, "rev-vdW-DF2_prefactor_over_the_top_at_300_°C_per_s": "1.5e+12", "log10_rate_constant_per_s": {"rev-vdW-DF2": [12.1, 12.1, 12.1], "r²SCAN+rVV10": [12.3, 12.3, 12.2], "optB88-vdW": [11.9, 12.0, 12.0], "RPBE": [12.1, 12.1, 12.1], "range": [0.4, 0.3, 0.2], "range_without_RPBE": [0.4, 0.3, 0.2]}}, "backward": {"rev-vdW-DF2_zero_point_change_to_the_top_eV": 0.0, "rev-vdW-DF2_prefactor_over_the_top_at_300_°C_per_s": "3.7e+12", "log10_rate_constant_per_s": {"rev-vdW-DF2": [-0.9, 1.5, 3.1], "r²SCAN+rVV10": [-2.8, -0.1, 1.7], "optB88-vdW": [-0.2, 2.0, 3.6], "RPBE": [0.3, 2.5, 4.0], "range": [3.1, 2.6, 2.3], "range_without_RPBE": [2.6, 2.1, 1.9]}}}, "in_rev-vdW-DF2": {"apart": {"SiHCl*": "Si to 2 Rh; Cl to 2 Rh", "Cl*": "Cl to 4 Rh", "SiH*": "Si to 4 Rh"}, "along_the_path": {"before": {"eV_against_the_top_on_the_structures_mesh": 0.0, "parting_Si1–Cl3_Å": 2.28, "bonded": "Si to 2 Rh; Cl to 2 Rh"}, "top": {"eV_against_the_top_on_the_structures_mesh": 0.0, "parting_Si1–Cl3_Å": 2.29, "bonded": "Si to 4 Rh; Cl to 2 Rh"}, "after": {"eV_against_the_top_on_the_structures_mesh": -1.27, "parting_Si1–Cl3_Å": 5.39, "bonded": "Si to 4 Rh; Cl to 4 Rh"}}, "at_the_top": {"bonds_to_the_slab_Å": {"Si1–Rh(s)": [2.29, 2.29, 2.95, 2.95], "Cl3–Rh(s)": [2.52, 2.52]}, "own_bonds_Å": {"Si1–H2": 1.5, "Si1–Cl3": 2.29}, "bader_charge_e": 0.44, "bader_charges_e": {"Si1": 1.61, "H2": -0.6, "Cl3": -0.57}, "work_function_eV": {"clean": 5.37, "with_it": 5.15}, "d_band_centre_of_the_bonded_atoms_when_clean_eV": -1.7, "largest_move_of_a_slab_atom_Å": 0.11, "wavenumbers_cm-1": "41i 102 141 226 262 358 460 698 2094", "structure_Å": "Si1 0.00 0.00 1.72; H2 0.00 -0.35 3.18; Cl3 0.00 2.26 2.14; Rh(s) -1.37 -0.72 0.04; Rh(s) -1.42 2.00 0.08; Rh(s) 1.37 -0.72 0.04; Rh(s) 1.42 2.00 0.08"}}, "run_times": ["a search for a fragment's poses with the learned potential PET-MAD (83 atoms): 179 s on 16 vCPUs (AMD EPYC).", "a search for a step's saddles with the learned potential PET-MAD (83 atoms): 2,183 s on 16 vCPUs (AMD EPYC).", "rev-vdW-DF2 search for a saddle and its ends in our DFT code, with the learned potential PET-MAD choosing the steps (83 atoms): 3,224 s on 16 vCPUs (Intel Xeon).", "rev-vdW-DF2 relaxation of a slab in our DFT code (80 atoms): 67 s on 16 vCPUs (Intel Xeon).", "rev-vdW-DF2 single point on a slab in our DFT code, with a search for lower electronic states, 3 runs (80 to 83 atoms): 36 to 754 s each on 16 vCPUs (AMD EPYC, Intel Xeon).", "r²SCAN+rVV10 single point on a slab in our DFT code, with a search for lower electronic states, 2 runs (80 to 83 atoms): 157 to 340 s each on 16 vCPUs (AMD EPYC).", "optB88-vdW single point on a slab in our DFT code, with a search for lower electronic states, 2 runs (80 to 83 atoms): 83 to 129 s each on 16 vCPUs (AMD EPYC, Intel Xeon).", "RPBE single point on a slab in our DFT code, with a search for lower electronic states, 2 runs (80 to 83 atoms): 122 to 153 s each on 16 vCPUs (Intel Xeon).", "searches for saddles and their ends with a learned potential, and not DFT (83 atoms): 16 s on one shared H100.", "rev-vdW-DF2 force constants of an adsorbate by finite differences in our DFT code (83 atoms): 1,048 s on 16 vCPUs (Intel Xeon)."]}